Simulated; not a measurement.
{"formula": "LaAu", "space_group": "Cmcm", "property": "orbital make-up of the electronic states", "method": {"name": "r²SCAN, with Löwdin's projections of the states", "program": "our DFT code", "known_error": "In our tests on 61 crystals, our DFT code and VASP agreed within 0.05 eV on a centre and 1 point on a share nine times in ten, but another choice of orbitals often changes a share by 10 to 60% of itself, and typically moves a centre by 0.1 eV, or by 0.3 for an early metal's d and 0.7 for a metal's p."}, "notes": ["Our DFT code projects the states on free atoms' orbitals, made orthogonal by Löwdin's method, and our own script averages over energy, so counts and shares are approximate.", "A shell's centre is the mean energy of the middle 80% of its filled states, over all its element's atoms, and its marks are the means around their 10% and 90% points. Its count includes its share of the bonds, so a formally empty shell has one too.", "Energies are from the Fermi level, and states are counted down to −12 eV, or −17 for La 5d. A shell may have gaps between its marks, so its centre is a mean and needn't be a level. Weight in a distant band can pull a mark far out, and the centre too.", "Densities of states are of both spins, and are converged to about 5%, except beside narrow peaks and in dips. Those at the Fermi level are averaged over about 0.1 eV, so beside a steep edge they take in its tail.", "The rest of the states lies in shells that aren't named, such as most elements' outer s, or in no orbital, as between the atoms. Most metals' empty p shells aren't projected on, so their neighbours' counts and shares take in part of that weight.", "The d shell of La is wide enough to take in part of the neighbours' states, so its weight in the filled states and at the Fermi level can be too high.", "The f shell of La is empty in the free atom, so its count is mixed in from other states, and its weight in the filled states and at the Fermi level depends much on the projection.", "These states are calculated without spin–orbit coupling, which would split Au 5d."], "values": {"filled_shells": {"La 5d": {"electrons_per_atom": 2.2, "centre_eV": -2.19, "lower_mark_eV": -5.5, "upper_mark_eV": -0.2}, "La 4f": {"electrons_per_atom": 0.2, "centre_eV": -2.2, "lower_mark_eV": -5.4, "upper_mark_eV": -0.1}, "Au 5d": {"electrons_per_atom": 9.5, "centre_eV": -5.01, "lower_mark_eV": -5.7, "upper_mark_eV": -4.3}}, "states_at_the_fermi_level_per_eV_per_atom": 0.63, "mean_states_per_eV_per_atom_in_ranges_from_the_fermi_level": {"−1.5 to 0 eV": 0.63, "−0.3 to 0 eV": 0.84, "0 to 0.3 eV": 0.57, "0 to 1.5 eV": 1.19}, "shares_at_the_fermi_level_percent": {"La 5d": 64, "La 4f": 8, "Au 5d": 3, "the rest": 25}, "states_at_the_fermi_level_per_eV_per_atom_of_its_element": {"La 5d": 0.81, "La 4f": 0.1, "Au 5d": 0.042}}, "structure": {"cell": {"a": 3.992, "b": 11.548, "c": 4.811}, "sites": [["La", "4c", 0, 0.1349, 0.25], ["Au", "4c", 0, 0.4128, 0.25]], "relaxed_in": "r²SCAN", "starting_structure": "a calculated one from the Materials Project"}, "ground_state": {"method": "r²SCAN", "program": "our DFT code", "energy_above_hull_meV_per_atom": 0, "magnetic_order": "none"}, "notes_on_the_results": {"notes": ["Within 1.5 eV of the Fermi level the density of states, per eV and atom and averaged over about 0.1 eV, is highest (1.90) at +1.00 eV. Within 1.5 eV of the Fermi level it is lowest (0.18) at the lower end of that range."]}, "run_times": {"this_property": ["Our DFT code, r²SCAN single point with density of states (4 atoms, 800 k-points, 4,046-point k-mesh for the density of states): 28 s on 16 vCPUs (AMD EPYC)."]}}